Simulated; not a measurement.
{"formula": "RbCoBr4", "space_group": "I4_1/amd", "property": "band gap", "method": {"name": "HSE06, without phonons or spin–orbit coupling", "program": "dft", "known_error": "In our tests on 44 magnetic insulators of 3d metals, HSE06 missed the measured gap, mostly an edge of absorption, by 0.7 eV on average, and was usually too wide."}, "notes": ["HSE06's band edges were sought on its k-mesh, at points where the ground state's bands lie at or near their edges, and where its own levels pointed to a narrower gap. So a place that symmetry doesn't fix is usually taken from those bands, and is only rough.", "Coordinates of k are in the reciprocal axes of the conventional cell.", "The remaining notes are on the crystal's structure and ground state.", "r²SCAN+U+rVV10 can choose the wrong magnetic order, or give one to a crystal that really has none."], "values": {"band_gap_eV": 2.25, "gap_type": "indirect, but nearly direct", "valence_top_at": "near k = (0.5, 0.47, 0.5)", "conduction_bottom_at": "zone-boundary point k = (1, 0, 0)", "least_direct_gap_eV": 2.26, "least_direct_gap_at": "Γ", "sizes_of_the_largest_moments_within_atomic_spheres_μB": {"Co": 2.88, "Br": 0.15}}, "structure": {"origin_choice": 2, "cell": {"a": 10.496, "c": 8.335}, "sites": [["Rb", "4a", 0, 0.75, 0.125], ["Co", "4b", 0, 0.25, 0.375], ["Br", "16h", 0, 0.0666, 0.2191]], "relaxed_in": "r²SCAN+U+rVV10 (U = 2.3 eV on Co)", "starting_structure": "a calculated one from the Alexandria database"}, "ground_state": {"method": "r²SCAN+U+rVV10", "program": "dft", "energy_above_hull_meV_per_atom": 164, "band_gap_eV": 1.16, "magnetic_order": "antiferromagnetic"}, "run_times": {"this_property": ["HSE06 single point with band energies (12 atoms, 3×3×3 k-mesh, bands at 7 k-points, spin-polarised): 87 s on 16 vCPUs (Intel Xeon)."]}}